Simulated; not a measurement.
{"formula": "NdRh3C", "space_group": "Pm-3m", "property": "phonon-limited electrical resistivity", "method": {"name": "Harmonic phonons and their coupling to the electrons by linear response in r²SCAN, without spin–orbit coupling, and then the Boltzmann equation, whose result our own script scales to the converged plasma energy", "program": "our DFT code", "known_error": "In our tests it gave 0.35 to 1.6 times the measured resistivities of 37 compounds, and typically 0.85 times, but no crystal in those tests has 4f moments."}, "notes": ["The mesh of phonons stands for a supercell 13 Å wide. The electrons' smearing of 0.4 eV, with which the phonons were calculated, can hide a weak charge-density wave. For the sums over the Fermi surface, the phonons and their coupling were interpolated onto a much denser mesh.", "The wire is a square one along an edge of the cubic cell, whose walls scatter every electron diffusely. Wires in other directions may differ: in our two tests on cubic metals, they gave up to 7% more in NiAl, and about twice as much in ReO₃.", "The 4f moments of Nd, which would scatter the carriers too, are left out.", "In our tests on 20 superconductors, λ in r²SCAN was typically 1.5 times the value inferred from experiment.", "The remaining notes are on the crystal's structure and ground state.", "Nd is calculated as trivalent, with its 4f electrons held in the core, so their moment and levels are left out. Its PAW file is pslibrary's, regenerated with an added f projector that was set by agreement with VASP."], "caution": "Some of these results are doubtful; see the notes after them.", "structure": {"cell": {"a": 4.204}, "sites": [["Nd", "1a", 0, 0, 0], ["Rh", "3c", 0, 0.5, 0.5], ["C", "1b", 0.5, 0.5, 0.5]], "relaxed_in": "r²SCAN", "starting_structure": "a calculated one from the Materials Project"}, "values": {"resistivity_300K_microohm_cm": 23, "resistivity_rise_300K_percent_per_K": 0.38, "resistivity_77K_microohm_cm": 3.7, "resistivity_of_8nm_wire_along_best_of_three_axes_300K_microohm_cm": 120, "current_weighted_mean_free_path_300K_nm": 32, "drude_lifetime_300K_fs": 30, "electronic_thermal_conductivity_by_wiedemann_franz_300K_W_per_m_K": 31, "plasma_energy_eV": 2.6, "root_mean_square_fermi_speed_1e6_m_per_s": 0.54, "states_of_both_spins_at_fermi_level_per_eV_per_atom": 0.13, "electron_phonon_coupling_lambda": 0.22, "transport_electron_phonon_coupling": 0.16, "phonon_energy_below_which_half_of_the_transport_coupling_lies_meV": 16, "phonon_energy_below_which_half_of_the_resistivity_at_77K_lies_meV": 14}, "ground_state": {"method": "r²SCAN", "program": "our DFT code", "energy_above_hull_meV_per_atom": 0, "magnetic_order_without_4f_moments": "none"}, "notes_on_the_results": {"notes": ["In μΩ cm, the resistivity is 1207 times the transport coupling, λ_tr, over the square of the plasma energy in eV, times 0.92 for how fully 300 K excites the phonons, and times 0.89 for the rest: the current favours the states that scatter least, and the bands change within kT of the Fermi level. The rise with temperature and the value at 77 K are by Ziman's formula, which at 77 K lay 10 to 80% above the full Boltzmann equation in our tests.", "The mean free path isn't scaled to the converged plasma energy, and its convergence with the mesh for the Fermi surface wasn't checked. With an eighth of the points on the mesh for the Fermi surface, the resistivity comes out 2% higher, and the wire's differs by under 1%. The full mesh's density of states is within 3% of the converged one. The phonons' own mesh wasn't refined. The phonons were calculated directly at none of the wavevectors that would double the primitive cell, so an instability there could be missed."]}, "run_times": {"this_property": ["Our DFT code, r²SCAN single point, 2 runs (5 atoms): 7 s (128 k-points) and 7 s (1,372 k-points) on 4 vCPUs (Intel Xeon).", "Our DFT code, r²SCAN relaxation (5 atoms, 500 k-points, 2 steps): 7 s on 4 vCPUs (Intel Xeon).", "Our DFT code, r²SCAN DFPT electron–phonon coupling with its ground state, Boltzmann resistivity and Eliashberg equations (5 atoms, 9×9×9 k-mesh, 3×3×3 q-mesh, 24×24×24 fine k- and q-mesh): 7.9 min on 16 vCPUs (Intel Xeon).", "Together these used 2.1 vCPU-hours."]}}